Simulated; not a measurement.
{"title": "On fluorinated α-Al₂O₃(0001), with 10.2 F per nm², one Al atom takes 2 NMe₃", "sort": "ligand addition", "process": "A model of a step in thermal atomic layer etching. Materials and reagents are varied systematically, so this pair needn't be a known or workable etch.", "surface": "fluorinated α-Al₂O₃(0001), with 10.2 F per nm². The reacting atom is one of the top Al atoms, chosen for its bonds to F. As prepared it has 2 O and 2 F as neighbours, of which 1 F is terminal. But the starting surface here is a rebuilt form that a search found, 0.97 eV below the prepared one in r²SCAN+rVV10, in which the Al atom has moved 5.5 Å and has 3 F and 3 O as neighbours.", "notation": "Each energy is that of its equation's right side less the left, so it's negative where energy is released. What isn't in square brackets is a gas. NMe₃ is trimethylamine.", "series": [{"series": "On fluorides and fluorinated surfaces, a metal atom takes 2 NMe₃", "what_changes": "the surface", "here": "fluorinated α-Al₂O₃(0001), with 10.2 F per nm²"}, {"series": "On fluorinated α-Al₂O₃(0001), with 10.2 F per nm², one Al atom takes 2 of a neutral base", "what_changes": "the ligand", "here": "NMe₃"}, {"series": "On fluorinated α-Al₂O₃(0001), with 10.2 F per nm², one Al atom takes one NMe₃ after another", "what_changes": "their number", "here": 2}], "method": {"slab": "The slab was cut from the bulk crystal, with 4 Al–O₃–Al layers, of which the lowest is held. Some of the top layer's O were each exchanged for two F, at places that were sought with the learned potential PET-MAD and ranked in r²SCAN+rVV10. Its back has the same ending, which is held too. For this record DFT relaxed all but the 42 held atoms of the slab's 154 (Al₅₆O₇₀F₂₈), in a periodic cell of 12.58 by 12.58 Å at 120° (1.37 nm²) that is 30 Å high.", "dft": "Plane-wave PAW DFT in our DFT code, with a cutoff of 570 eV (around which the plane waves fade out), the Γ point alone, Gaussian smearing of 0.02 eV and a dipole correction. Each gas is one molecule in a box, at the same cutoff. Structures were converged on r²SCAN+rVV10's own forces, to 0.03 eV/Å unless a doubt says otherwise, by our optimiser, in which a learned potential only chooses the next point. Each energy is then a single point with a search for lower electronic states, magnetic ones included. The values in HSE06-D3(BJ), rev-vdW-DF2, RPBE and ωB97M-V are such single points on r²SCAN+rVV10's structures, and not those methods' own minima or saddles. RPBE has no dispersion term, so can put a state that dispersion binds, as it does a large adsorbed molecule, far too high.", "search": "Each changed surface was searched with the potential PET-MAD-S 1.6, learned from r²SCAN without spin, with D3(BJ) added, in 528 to 672 relaxations from random starts, short hot dynamics, ligands placed anew and hops of anions. Only forms in which every ligand is whole and bonded to the reacting atom, and no other metal atom has moved by over 1.6 Å, were counted. Those counts include a deeper search, from new starts and with more moves of anions, for the starting surface, the surface with 1 NMe₃ on its Al atom, the surface with 2 NMe₃ on its Al atom and the surface without its Al atom and 3 F. The prepared surface stays the start unless DFT puts another form over 0.1 eV lower. A further search began from a form of the state before that DFT had relaxed. The vacancy was also searched without the limit on moves, which found nothing over 0.1 eV below the given form. More starts were then made from these states' forms and their relatives' (with other ligands, or more or fewer, on this slab or a like one), and most were first relaxed and ranked with a second learned potential. Such a start led DFT to the given form of [the starting surface] and [the surface without its Al atom and 3 F]. This record's counts and times leave out that ranking, and the starts that weren't kept. Molecules' shapes and spins were searched with the learned potential OrbMol-v2. DFT relaxed the lowest one or few of each, and its own lowest is given. A lower form may exist."}, "known_errors": ["This sort of step hasn't been checked against measurements on surfaces.", "A search with twice the effort and another seed led DFT to a form of one of the changed surfaces over 0.1 eV lower in 11 of 46 repeated cases (by up to 1.33 eV). Those repeats were made without any deeper search. On halides, slabs with 1.5 to 2.1 times the atoms changed 12 cases' energies by 0.076 eV on average (2.1% of their mean size), and by at most 0.22. VASP, on the same structures and where it found the same total moments, changed 26 cases' energies by 0.035 eV on average (1.3% of their mean size), and by at most 0.18. A finer k-mesh changed 24 cases' energies by 0.007 eV on average (0.2% of their mean size), and by at most 0.08.", "With two or more ligands on the atom, one search alone can miss a far lower form. ", "Molecules and crystals passed our check of the changes between like cases, against measured or tabulated enthalpies, which include the vibrations that these energies lack. r²SCAN+rVV10's mean errors, with their shares of the enthalpies' mean size, were 0.17 eV (5%) for 19 sublimations of halides, 0.10 eV (9%) for 13 gaseous dimers and adducts, 0.31 eV (33%) for 9 gas reactions that each exchange two to four F for Cl (half of it from InF₃ alone) and 0.33 eV (35%) for 4 reactions that form gaseous acetylacetonates. In the first two groups its values mostly lie above the enthalpies. On r²SCAN+rVV10's structures the four shares were 4, 8, 50 and 52% in HSE06-D3(BJ); 11, 10, 39 and 46% in rev-vdW-DF2; 43, 42, 41 and 53% in RPBE; 4, 5, 35 and 24% in ωB97M-V.", "Energies are electronic ones, extrapolated to no smearing, with no zero-point, thermal or entropy terms and no spin–orbit coupling. They hold for this slab and coverage, and the slab's size wasn't varied for this case.", "These are differences between minima. No barrier was calculated, nor any decomposition of the ligands, and each gas is the one written molecule, though some would condense or form larger ones."], "values": [{"quantity": "energy to take up the last ligand", "definition": "[the surface with 1 NMe₃ on its Al atom] + NMe₃ → [the surface with 2 NMe₃ on its Al atom]", "eV": {"r²SCAN+rVV10": -0.33, "HSE06-D3(BJ)": -0.33, "rev-vdW-DF2": -0.32, "RPBE": 0.16, "ωB97M-V": -0.4}, "agreement": "The 4 methods with dispersion agree on the sign, and span 0.08 eV, or 24% of r²SCAN+rVV10's value. RPBE, without dispersion, has the opposite sign to r²SCAN+rVV10."}, {"quantity": "energy for the atom to leave with its ligands", "definition": "[the surface with 2 NMe₃ on its Al atom] → [the surface without its Al atom and 3 F] + AlF₃(NMe₃)₂", "eV": {"r²SCAN+rVV10": 3.2, "HSE06-D3(BJ)": 3.28, "rev-vdW-DF2": 2.86, "RPBE": 1.45, "ωB97M-V": 3.23}, "agreement": "The 4 methods with dispersion agree on the sign, and span 0.42 eV, or 13% of r²SCAN+rVV10's value. RPBE, without dispersion, has the same sign as r²SCAN+rVV10."}, {"quantity": "energy for the atom to leave as its plain halide", "definition": "[the starting surface] → [the surface without its Al atom and 3 F] + AlF₃", "eV": {"r²SCAN+rVV10": 4.46, "HSE06-D3(BJ)": 4.29, "rev-vdW-DF2": 3.89, "RPBE": 2.86, "ωB97M-V": 4.3}, "agreement": "The 4 methods with dispersion agree on the sign, and span 0.57 eV, or 13% of r²SCAN+rVV10's value. RPBE, without dispersion, has the same sign as r²SCAN+rVV10."}, {"quantity": "energy of the whole removal from this site", "definition": "[the starting surface] + 2 NMe₃ → [the surface without its Al atom and 3 F] + AlF₃(NMe₃)₂", "eV": {"r²SCAN+rVV10": 1.24, "HSE06-D3(BJ)": 1.35, "rev-vdW-DF2": 1.08, "RPBE": 0.98, "ωB97M-V": 1.19}, "agreement": "The 4 methods with dispersion agree on the sign, and span 0.27 eV, or 22% of r²SCAN+rVV10's value. RPBE, without dispersion, has the same sign as r²SCAN+rVV10."}], "notes": ["In the search for the surface with 1 NMe₃ on its Al atom, the learned potential met a form 0.46 eV below its own lowest, in which a ligand was no longer bonded to the reacting atom, and which DFT didn't calculate. That form was passed over, so the state may be metastable.", "With 1 NMe₃, 1 of the surface's own F has gone to a new site, and that state's energy includes this, on which the methods can differ much.", "In the search for the surface with 2 NMe₃ on its Al atom, the learned potential met a form 2.11 eV below its own lowest, in which a ligand was no longer bonded to the reacting atom, and which DFT didn't calculate. That form was passed over, so the state may be metastable.", "With 2 NMe₃, the Al atom has moved 3.7 Å from its place in the rebuilt surface, and is already partly removed."], "states": {"about": "All of these are r²SCAN+rVV10's, unless a key names another method. An atom's number is its place in the cell, and a bonded neighbour is any atom within about 1.3 times the sum of the covalent radii. A slab's gap and edges are those of the whole thin slab at its k-points, surface states and underside included, so they aren't the material's own. Where a molecule has no bound empty level, its LUMO is a state of its box. The dipole is the whole cell's, and is positive where its positive end is on top. Numbers differ from state to state. Positions are those of the reacting atom, its ligands and their bonded neighbours, or of the atoms around a vacancy, with the vacuum along +z.", "each": [{"state": "the starting surface", "formula": "Al₅₆O₇₀F₂₈", "other_starts_relaxed_by_dft_lie_higher_by_eV": [0.2, 0.27, 0.4, 0.97], "bonded_neighbours_Å": {"Al144": "F136 1.73, F149 1.85, F150 1.91, O127 1.89, O125 1.92, O121 1.93"}, "bonds_that_tie_it_to_the_surface_Å": {"Al144": [1.73, 1.85, 1.89, 1.91, 1.92, 1.93]}, "bader_charges_e": {"Al144": 2.62}, "gap_eV": {"r²SCAN+rVV10": 5.84, "HSE06-D3(BJ)": 6.89}, "band_edges_from_the_vacuum_eV": {"r²SCAN+rVV10": {"highest_filled": -8.89, "lowest_empty": -3.05}, "HSE06-D3(BJ)": {"highest_filled": -9.8, "lowest_empty": -2.9}}, "dipole_e_Å": 0.89, "positions_Å": "O121 10.51 3.51 14.92; O125 9.64 1.13 14.73; O127 12.09 1.51 14.76; F136 9.49 2.67 16.96; Al144 10.77 1.96 16.04; F149 10.54 0.27 16.77; F150 12.40 2.51 16.88"}, {"state": "the surface with 1 NMe₃ on its Al atom", "formula": "Al₅₆C₃H₉NO₇₀F₂₈", "other_starts_relaxed_by_dft_lie_higher_by_eV": [0.86, 0.98, 1.02, 1.27], "bonded_neighbours_Å": {"Al144": "F153 1.79, F152 1.94, O127 1.86, O121 1.97, O125 1.98, N155 2.04"}, "bonds_that_tie_it_to_the_surface_Å": {"Al144": [1.79, 1.86, 1.94, 1.97, 1.98]}, "ligands'_bonds_to_metal_atoms_Å": ["NMe₃: N155–Al144 2.04"], "rise_from_its_starting_place_Å": 0.14, "bader_charges_e": {"Al144": 2.59, "N155": -1.22, "sum over the ligands": 0.08}, "gap_eV": {"r²SCAN+rVV10": 6.34, "HSE06-D3(BJ)": 7.42}, "dipole_e_Å": 1.63}, {"state": "the surface with 2 NMe₃ on its Al atom", "formula": "Al₅₆C₆H₁₈N₂O₇₀F₂₈", "other_starts_relaxed_by_dft_lie_higher_by_eV": [0.03, 0.17, 0.17, 3.07, 3.11, 3.37], "bonded_neighbours_Å": {"Al144": "F152 1.64, F136 1.70, N155 1.91, N168 1.91"}, "bonds_that_tie_it_to_the_surface_Å": {"Al144": [1.7]}, "ligands'_bonds_to_metal_atoms_Å": ["NMe₃: N155–Al144 1.91", "NMe₃: N168–Al144 1.91"], "rise_from_its_starting_place_Å": 2.63, "bader_charges_e": {"Al144": 2.57, "N155": -1.29, "N168": -1.29, "sum over the ligands": 0.16}, "gap_eV": {"r²SCAN+rVV10": 5.11, "HSE06-D3(BJ)": 5.93}, "band_edges_from_the_vacuum_eV": {"r²SCAN+rVV10": {"highest_filled": -5.64, "lowest_empty": -0.53}, "HSE06-D3(BJ)": {"highest_filled": -6.5, "lowest_empty": -0.57}}, "dipole_e_Å": 3.46, "positions_Å": "F136 9.72 -0.52 16.98; Al144 9.99 -0.55 18.66; F152 8.76 -0.13 19.67; N155 10.36 -2.40 18.94; C156 10.47 -2.74 20.38; C157 11.59 -2.86 18.22; C158 9.15 -3.11 18.38; H159 11.35 -2.24 20.80; H160 10.59 -3.82 20.49; H161 9.57 -2.41 20.90; H162 11.55 -2.57 17.17; H163 11.65 -3.94 18.28; H164 12.47 -2.41 18.67; H165 9.24 -4.18 18.56; H166 9.09 -2.95 17.31; H167 8.25 -2.72 18.86; N168 11.39 0.73 18.88; C169 11.59 1.09 20.31; C170 10.87 1.95 18.16; C171 12.70 0.30 18.30; H172 12.32 1.89 20.38; H173 10.64 1.41 20.74; H174 11.96 0.22 20.86; H175 11.54 2.79 18.35; H176 10.86 1.76 17.09; H177 9.87 2.19 18.51; H178 13.39 1.15 18.30; H179 12.56 -0.03 17.27; H180 13.11 -0.52 18.88"}, {"state": "NMe₃", "formula": "C₃H₉N", "bader_charges_e": {"N1": -1.03}}, {"state": "the surface without its Al atom and 3 F", "formula": "Al₅₅O₇₀F₂₅", "other_starts_relaxed_by_dft_lie_higher_by_eV": [0.55, 0.56, 0.66, 0.76, 0.76, 0.93], "bonded_neighbours_Å": {"O125": "Al143 1.69, Al119 1.81, Al106 1.92", "O127": "Al144 1.74, Al113 1.78, Al106 1.87", "O121": "Al141 1.74, Al117 1.78, Al106 1.86", "Al141": "F147 1.64, F134 1.88, O133 1.74, O121 1.74", "Al143": "O125 1.69, O120 1.70, O129 1.71", "F148": "Al144 1.64", "Al119": "O133 1.77, O125 1.81, O88 1.90, O101 1.94, O98 2.00, F136 1.81", "F136": "Al119 1.81, Al110 1.83"}, "gap_eV": {"r²SCAN+rVV10": 5.66, "HSE06-D3(BJ)": 6.65}, "dipole_e_Å": 0.97, "positions_Å": "Al119 8.04 1.61 13.92; O121 10.47 3.60 14.77; O125 9.54 1.13 14.81; O127 12.18 1.55 14.78; F136 6.96 0.37 14.67; Al141 8.96 3.99 15.53; Al143 9.84 -0.53 15.00; F148 13.44 2.67 17.14"}, {"state": "AlF₃(NMe₃)₂", "formula": "AlC₆H₁₈N₂F₃", "bonded_neighbours_Å": {"Al1": "F2 1.69, F4 1.69, F3 1.69, N5 2.09, N18 2.09"}, "bader_charges_e": {"Al1": 2.6, "F2": -0.89, "F3": -0.89, "F4": -0.89, "N5": -1.15, "N18": -1.15}, "homo_lumo_gap_eV": {"r²SCAN+rVV10": 6.76, "HSE06-D3(BJ)": 7.27}, "positions_Å": "Al1 9.55 9.58 9.54; F2 10.84 8.48 9.44; F3 8.38 9.39 10.75; F4 9.43 10.85 8.44; N5 10.67 10.79 10.82; C6 11.03 10.03 12.03; C7 9.88 11.97 11.20; C8 11.90 11.22 10.12; H9 10.12 9.71 12.53; H10 11.63 10.65 12.71; H11 11.61 9.15 11.73; H12 9.61 12.52 10.30; H13 8.97 11.64 11.70; H14 10.46 12.62 11.87; H15 12.50 11.86 10.78; H16 11.62 11.77 9.23; H17 12.47 10.34 9.84; N18 8.42 8.36 8.27; C19 8.26 7.03 8.88; C20 9.12 8.23 6.98; C21 7.10 8.97 8.06; H22 7.67 6.38 8.23; H23 9.24 6.59 9.05; H24 7.75 7.14 9.84; H25 8.54 7.59 6.30; H26 9.24 9.22 6.54; H27 10.10 7.79 7.15; H28 6.49 8.35 7.39; H29 7.23 9.96 7.61; H30 6.60 9.08 9.02"}, {"state": "AlF₃", "formula": "AlF₃", "bonded_neighbours_Å": {"Al1": "F4 1.63, F3 1.63, F2 1.63"}, "bader_charges_e": {"Al1": 2.6, "F4": -0.87}}]}, "run_times": ["r²SCAN+rVV10 relaxation in our DFT code, with the learned potential PET-MAD choosing the steps, 34 runs (150 to 180 atoms): 61 to 509 s each on 16 vCPUs (AMD EPYC, AMD EPYC 9755, Intel Xeon, Intel Xeon 6975P-C).", "r²SCAN+rVV10 single point in our DFT code, with a search for lower electronic states, 33 runs (150 to 180 atoms): 54 to 229 s each on 16 vCPUs (AMD EPYC, AMD EPYC 9755, Intel Xeon, Intel Xeon 6975P-C, Intel Xeon Platinum 8488C).", "search for low forms with the learned potential PET-MAD and D3(BJ), 12 runs (150 to 180 atoms): 860 to 7,473 s each on 16 vCPUs (AMD EPYC, Intel Xeon).", "search for low forms with the learned potential PET-MAD and D3(BJ), 2 runs (154 atoms): 2,964 to 3,187 s each on 32 vCPUs (AMD EPYC, Intel Xeon).", "rev-vdW-DF2 single point in our DFT code, with a search for lower electronic states, 5 runs (150 to 180 atoms): 95 to 113 s each on 16 vCPUs (AMD EPYC 9755, Intel Xeon, Intel Xeon 6975P-C).", "RPBE single point in our DFT code, with a search for lower electronic states, 5 runs (150 to 180 atoms): 46 to 109 s each on 16 vCPUs (AMD EPYC, AMD EPYC 9755, Intel Xeon Platinum 8259CL).", "HSE06-D3(BJ) single point in our DFT code, with a search for lower electronic states, 5 runs (150 to 180 atoms): 13 to 21 s each on one H100.", "ωB97M-V single point in our DFT code, with a search for lower electronic states, 5 runs (150 to 180 atoms): 32 to 36 s each on one H100.", "search for a molecule's low forms with the learned potential OrbMol-v2, 3 runs (4 to 30 atoms): 15 to 130 s each on 8 vCPUs (AMD EPYC).", "r²SCAN+rVV10 relaxation of a molecule in our DFT code, with the learned potential OrbMol-v2 choosing the steps, 3 runs (4 to 30 atoms): 13 to 36 s each on 16 vCPUs (AMD EPYC).", "r²SCAN+rVV10 single point of a molecule in our DFT code, with a search for lower electronic states, 2 runs (4 to 13 atoms): 29 to 40 s each on 8 vCPUs (AMD EPYC).", "rev-vdW-DF2 single point of a molecule in our DFT code, with a search for lower electronic states, 2 runs (4 to 13 atoms): 18 to 22 s each on 8 vCPUs (AMD EPYC).", "RPBE single point of a molecule in our DFT code, with a search for lower electronic states, 2 runs (4 to 13 atoms): 10 to 11 s each on 8 vCPUs (AMD EPYC).", "HSE06-D3(BJ) single point of a molecule in our DFT code, with a search for lower electronic states, 2 runs (4 to 13 atoms): 20 to 30 s each on 8 vCPUs (AMD EPYC).", "ωB97M-V single point of a molecule in our DFT code, with a search for lower electronic states, 2 runs (4 to 13 atoms): 63 to 89 s each on 8 vCPUs (AMD EPYC).", "r²SCAN+rVV10 single point of a molecule in our DFT code, with a search for lower electronic states (30 atoms): 48 s on 16 vCPUs (AMD EPYC).", "rev-vdW-DF2 single point of a molecule in our DFT code, with a search for lower electronic states (30 atoms): 25 s on 16 vCPUs (AMD EPYC).", "RPBE single point of a molecule in our DFT code, with a search for lower electronic states (30 atoms): 13 s on 16 vCPUs (AMD EPYC).", "HSE06-D3(BJ) single point of a molecule in our DFT code, with a search for lower electronic states (30 atoms): 22 s on one H200.", "ωB97M-V single point of a molecule in our DFT code, with a search for lower electronic states (30 atoms): 22 s on one H200."]}